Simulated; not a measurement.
{"formula": "FeVF6", "space_group": "R-3", "property": "relaxed structure and formation energy", "method": {"name": "r²SCAN+U (U = 2.5 eV on Fe and 1 eV on V)", "program": "dft", "known_error": "On oxides and halides with a U in our tests, it missed measured formation enthalpies by 0.03 eV per atom and volumes by 1% on average. Its competing phases and elements may have used any of our builds. Put on one zero, their energies agreed within 0.13 meV per atom in nine of ten, but about one magnetic run in fifty ended in another state."}, "notes": ["A learned potential took the relaxation's first steps, and DFT finished it. No distortion of lower symmetry was looked for, except any that an order of spins or orbitals brings, so the crystal may be unstable against one.", "The hull is built from a list of measured and predicted phases of these elements, in the same method. Most of those were relaxed by a learned potential and then loosely by DFT, which in a few left the potential's cell as it was.", "The energies of the metals with a U, and of O₂, F₂ and Cl₂, each have a shift that is fitted to measured formation enthalpies.", "In our tests on fluorides of Cr and Co, the method favoured the metal's higher valence by about 0.2 eV per metal atom, which bears on the energy above the hull.", "The formation energy is relative to Fe's fitted energy, V's fitted energy and F₂'s fitted energy.", "In our tests on five chlorides and bromides, the gap in r²SCAN with a U was up to 1.5 eV too narrow. We have tested no fluoride, whose gap may be several eV too narrow.", "r²SCAN+U can choose the wrong magnetic order, or give one to a crystal that really has none."], "caution": "Some of these results are doubtful; see the notes after them.", "values": {"formation_energy_eV_per_atom": -2.914, "energy_above_hull_meV_per_atom": 1, "band_gap_eV": 1.18, "gap_is_direct": false, "least_direct_gap_eV": 1.39, "density_g_per_cm3": 3.66, "volume_Å3_per_atom": 12.53, "magnetic_order": "ferrimagnetic", "kind_of_order_is_decided_in_this_method": true, "net_moment_μB_per_formula_unit": 3.0, "dimensions_of_bonding": 3, "is_polar": false, "nearest_neighbours_Å": {"V–F": 1.93, "Fe–F": 1.94}, "neighbours": {"Fe": "6 F at 1.94 Å [FeF₆ octahedron]", "V": "6 F at 1.93 Å [VF₆ octahedron]", "F": "1 V at 1.93 Å and 1 Fe at 1.94 Å (V–F–Fe 145°)"}, "shortest_distances_of_other_pairs_Å": {"Fe–V": 3.69}, "lowest_mixture_of_other_formulas": [{"formula": "FeF3", "space_group": "R-3c", "share_of_atoms": 0.5, "formation_energy_eV_per_atom": -2.638, "structure_is_from": "the Materials Project"}, {"formula": "VF3", "space_group": "R-3c", "share_of_atoms": 0.5, "formation_energy_eV_per_atom": -3.192}], "energy_above_that_mixture_meV_per_atom": 1}, "structure": {"cell": {"a": 5.078, "c": 13.459}, "sites": [["Fe", "3a", 0, 0, 0], ["V", "3b", 0, 0, 0.5], ["F", "18f", -0.0014, 0.3834, 0.75]], "relaxed_in": "r²SCAN+U (U = 2.5 eV on Fe and 1 eV on V)", "before_relaxation": {"source": "a calculated one from the Alexandria database", "space_group": "R-3", "cell": {"a": 5.201, "c": 13.704}, "sites": [["Fe", "3a", 0, 0, 0], ["V", "3b", 0, 0, 0.5], ["F", "18f", 0.0018, 0.3951, 0.7493]]}}, "notes_on_the_results": {"notes": ["Through its 6 F, Fe shares corners with 6 V. Through its 6 F, V shares corners with 6 Fe.", "No other structure of this formula was found to lie lower.", "The relaxed crystal is itself among the listed phases, one from our own calculations.", "Occupations of the d shells' natural orbitals, out of 1 for each spin, with U = 2.5 eV on Fe and 1 eV on V: Fe, majority 0.99 × 5 and minority 0.20 × 2, 0.09, 0.08 × 2; V, majority 0.97 × 2, 0.19 × 2, 0.11 and minority 0.18 × 2, 0.09, 0.07 × 2.", "The electrons with a U may settle in several states, and this is the lowest that a search found in this cell.", "The band gap is indirect, from the zone-boundary point k = (0.5, 0, 0.5) to Γ. Both edges of the gap belong to the minority spin. The least direct gap within one spin lies at the zone-boundary point k = (0, 0.5, 1). Here k is in the reciprocal axes of the conventional cell."]}, "run_times": {"relaxation_and_ground_state": ["The learned potential PET-OMat, first guess at the structure, which DFT may not use (8 atoms): 12 s on 4 vCPUs (AMD EPYC).", "r²SCAN+U single point, 3 runs (8 atoms): from 6 s (4×4×4 k-mesh, light settings) to 20 s (98 k-points, spin-polarised) on 4 vCPUs (AMD EPYC), summing to 40 s.", "r²SCAN+U search for the lowest filling of the orbitals, 2 runs (8 atoms, 3×3×3 k-mesh, spin-polarised, light settings): 6 to 89 s each on 4 vCPUs (AMD EPYC).", "r²SCAN+U single point, 15 runs (spin-polarised): from 6 s (8 atoms, 4×4×4 k-mesh, light settings) to 25 s (8 atoms, 98 k-points) on 4 vCPUs (AMD EPYC), summing to 3.8 min.", "r²SCAN+U single point, 2 runs (32 atoms, 16 k-points, spin-polarised, light settings): 9 to 15 s each on 16 vCPUs (AMD EPYC).", "r²SCAN+U relaxation, 2 runs (8 atoms, 98 k-points, spin-polarised): 17 s (6 steps) and 18 s (7 steps) on 4 vCPUs (AMD EPYC).", "r²SCAN+U relaxation (32 atoms, 30 k-points, spin-polarised, 6 steps): 30 s on 16 vCPUs (AMD EPYC).", "r²SCAN+U single point with band energies, 2 runs (8 atoms, 432 k-points, spin-polarised): 10 s (bands at 36 k-points) and 13 s (bands at 93 k-points) on 16 vCPUs (AMD EPYC).", "r²SCAN+U single point with band energies (8 atoms, 432 k-points, bands at 15 k-points, spin-polarised): 19 s on 4 vCPUs (AMD EPYC).", "Together these used 49 vCPU-minutes."]}}